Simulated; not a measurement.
{"material": "amorphous Ge₃₃Se₅₁Te₁₆", "nominal_atomic_percent": {"Ge": 33.0, "Se": 51.0, "Te": 16.0}, "how_its_cells_were_made": "A learned potential (a NEP) cooled 6 melts of about 100 atoms (starting temperature 1200 K) at 0.7 K/ps, under 0.3 GPa, and another, PET-MAD, annealed them. VASP, in r²SCAN+rVV10 without spin, then relaxed each glass's atoms and volume at 0 K. The melts were cooled under a load, which was chosen to bring six trial glasses near their measured densities. So fast a quench leaves more disorder than a real glass has, and the composition may really crystallise or unmix.", "cell": "Number 5 of 6. One cell's values scatter about the glass's.", "atoms_in_the_cell": {"Ge": 33, "Se": 51, "Te": 16}, "structure": {"method": "A learned potential's quench, last relaxed in r²SCAN+rVV10 by our DFT code.", "cubic_cell_side_angstrom": 14.603, "positions_angstrom": {"Ge": [[4.4, 12.03, 11.94], [7.13, 6.73, 10.43], [2.63, 2.98, 0.17], [9.34, 4.43, 0.39], [14.14, 13.25, 7.6], [1.12, 2.47, 3.27], [0.91, 11.9, 12.88], [12.76, 11.26, 4.75], [8.22, 3.37, 8.28], [8.35, 1.06, 1.76], [10.41, 12.83, 0.6], [12.32, 13.28, 11.69], [11.24, 6.92, 1.87], [13.52, 1.89, 5.71], [6.69, 10.28, 10.8], [5.8, 12.65, 7.92], [0.94, 3.48, 12.3], [13.49, 5.19, 4.33], [6.37, 6.59, 13.93], [6.56, 1.75, 9.13], [14.46, 9.45, 11.41], [6.46, 10.98, 5.15], [4.41, 7.24, 1.67], [1.18, 6.66, 7.21], [7.78, 8.85, 7.61], [10.88, 11.02, 2.29], [10.01, 0.3, 9.43], [1.15, 10.27, 6.31], [0.35, 5.95, 9.95], [3.88, 1.3, 11.62], [12.71, 12.26, 9.44], [2.22, 7.95, 3.72], [6.04, 13.89, 4.2]], "Se": [[5.61, 2.81, 11.01], [1.71, 10.26, 3.99], [7.73, 14.44, 9.95], [13.34, 13.45, 5.37], [2.05, 7.44, 1.42], [14.44, 9.96, 13.73], [13.66, 4.38, 11.15], [3.85, 13.8, 10.45], [7.75, 9.01, 5.21], [10.64, 12.87, 8.39], [8.25, 8.61, 11.43], [1.23, 7.54, 11.47], [8.73, 6.36, 13.71], [5.67, 8.68, 0.26], [1.75, 12.35, 7.28], [13.26, 10.8, 2.46], [13.88, 3.82, 2.46], [12.65, 4.2, 6.23], [14.26, 13.92, 12.97], [4.65, 10.85, 6.61], [10.42, 11.24, 4.61], [4.88, 1.08, 7.56], [7.79, 2.7, 0.08], [3.81, 14.15, 4.94], [9.79, 5.17, 2.61], [1.83, 2.03, 10.65], [4.56, 7.63, 4.02], [7.49, 13.12, 5.99], [3.14, 3.38, 2.44], [1.15, 11.32, 10.59], [5.43, 5.18, 1.0], [11.21, 0.77, 11.46], [10.26, 2.15, 7.93], [4.34, 10.09, 10.53], [2.48, 8.61, 7.41], [1.3, 5.94, 4.9], [6.52, 1.37, 3.25], [13.45, 9.74, 6.47], [6.01, 7.49, 8.47], [3.06, 11.93, 13.91], [2.61, 4.85, 13.3], [2.15, 5.03, 8.64], [1.34, 2.5, 5.57], [6.72, 11.94, 12.49], [8.16, 13.66, 0.52], [7.75, 11.05, 8.75], [6.22, 11.85, 2.94], [0.38, 2.3, 14.28], [5.3, 6.24, 11.84], [13.66, 6.94, 8.22], [12.78, 7.37, 3.65]], "Te": [[10.85, 11.51, 12.99], [11.6, 3.78, 13.97], [11.96, 0.3, 0.9], [13.9, 1.1, 8.31], [3.09, 13.54, 2.53], [9.66, 8.95, 1.32], [4.18, 1.01, 14.17], [12.48, 6.37, 14.22], [0.61, 0.05, 2.39], [12.21, 9.74, 10.15], [10.54, 1.17, 3.09], [9.75, 6.35, 5.77], [8.9, 4.82, 10.33], [7.38, 4.54, 6.14], [10.14, 7.92, 7.95], [4.71, 3.47, 6.63]]}}, "density": {"method": "The volume that VASP's r²SCAN+rVV10 gave after the learned potential's quench.", "known_error": "It was about 4% under the measured density in 32 chalcogenide glasses and films.", "g_per_cm3": 4.51}, "thermal_conductivity": {"method": "Calculated by the harmonic theory of Allen and Feldman, in r²SCAN+rVV10 without spin, by our plane-wave PAW DFT code. That relaxed the cell's atoms again at its volume, to 0.003 eV/Å, and found its force constants by perturbation theory, at 300 eV and Γ. They were interpolated to 4×4×4 wavevectors, with the long-ranged forces of the Born charges. A mode's diffusivity sums its couplings to the others by the heat flux, and we gave that sum's delta function a Gaussian's standard deviation of 0.38 meV, which is four spacings of the lower half of the modes. The modes have Bose–Einstein statistics, and the structure is frozen at every temperature. Anharmonicity, the long free paths of sound waves, any electrons' heat and a film's interfaces are left out.", "known_error": "It usually reads low, and it failed its check on changes. For about 35 chalcogenide glasses and films at room temperature, it gave a median of about 0.75 of the measured value, and 0.6 to 1.15 for eight in ten. Most bulk selenides read about 0.7, as did Ge₂Sb₂Te₅, the best-measured film, while one laboratory's films and two Te-rich glasses mostly read high. It followed the changes among bulk Ge–Ga–Se glasses, but among like tellurides it did worse than assuming none. Other temperatures are unchecked, and many such glasses soften or crystallise below 600 K.", "at_300_k_w_per_m_k": 0.15, "along_x_y_and_z_at_300_k_w_per_m_k": [0.145, 0.17, 0.137], "by_temperature_w_per_m_k": {"100 K": 0.135, "150 K": 0.143, "200 K": 0.147, "250 K": 0.149, "300 K": 0.15, "400 K": 0.152, "500 K": 0.152, "600 K": 0.153}}, "dielectric_response": {"method": "Perturbation theory in r²SCAN+rVV10 by our DFT code, on one shifted k-point, with the ions' part from the harmonic modes at Γ. One soft mode can dominate that part in a cell.", "known_error": "These weren't checked against measurements, and defect levels in a quenched cell's gap can inflate them. In 99 chalcogenide cells the electronic constant was a median 6% above that of a method in VASP, and the static one 9%. In this cell, the program warned that the k-points may be too few for this response.", "electronic_dielectric_constant": 8.32, "static_dielectric_constant": 12.5, "mean_born_charges_e": {"Ge": 2.29, "Se": -1.3, "Te": -0.56}}, "run_times": ["r²SCAN+rVV10 relaxation, perturbation theory with a field and Allen–Feldman sums in our DFT code (100 atoms): 1,125 s on 16 vCPUs (AMD EPYC)."]}